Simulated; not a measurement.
{"formula": "LaTa3O9", "space_group": "Pnma", "property": "point defect", "of": {"defect": "Ta on La's site"}, "method": {"name": "HSE06 supercell at one k-point, with the atoms held where r²SCAN left them after a search in PBEsol, and corrected for its size", "program": "VASP 6.6.1, with our DFT code for the band gap and the permittivities, and pydefect 0.10.1 for the correction", "known_error": "This sort of defect wasn't checked systematically, but donors' levels deeper than 0.1 eV were 0.3 eV from measured ones on average, and anion vacancies' 0.5 eV."}, "notes": ["Charges from +2 to −4 were calculated, in a supercell of 104 atoms whose images lie 10.1 Å apart. There, at one mean-value k-point, away from Γ, VASP relaxed 30 defect structures with PBEsol, and then, with r²SCAN, the best at each charge that the defect held. A relaxation stops, often at its first step in the second functional, once it is predicted to gain under 4 meV more in the first or 8 meV in the second, and that gain is counted. One that runs out of steps may have up to 50 meV left. The size correction (after Kumagai and Oba) uses a static permittivity taken as 30 to over 200 by axis. In our DFT code's perturbation theory with r²SCAN a polar vibration is too near zero in frequency to fix the permittivity, and that vibration is taken as real and very soft.", "Only the nearest neighbours are listed, so longer bonds may be left out.", "In such a compound of Ta, HSE06's gap may be too wide as well as too narrow, and the levels' depths err with it.", "The remaining notes are on the crystal's structure and ground state.", "In a wide-gap oxide of Ti, V, Nb, Ta, Mo or W, the gap in r²SCAN is typically 0 to 15% below the measured edge of absorption, by our tests."], "caution": "Some of these results are doubtful; see the notes after them.", "structure": {"cell": {"a": 6.589, "b": 7.685, "c": 12.528}, "sites": [["La", "4c", 0.0486, 0.25, 0.5231], ["Ta", "4a", 0, 0, 0], ["Ta", "8d", 0.2188, 0.0022, 0.2836], ["O", "4c", 0.1918, 0.25, 0.3186], ["O", "4c", 0.2938, 0.25, 0.7959], ["O", "4c", 0.4364, 0.25, 0.5204], ["O", "8d", 0.0271, 0.0327, 0.1565], ["O", "8d", 0.0899, 0.017, 0.6657], ["O", "8d", 0.2165, 0.5278, 0.4568]], "relaxed_in": "r²SCAN", "starting_structure": "a measured one from the Crystallography Open Database"}, "values": {"host_band_gap_eV": 4.29, "stable_charges": [2, 1, -1, -4], "further_charges_may_be_stable": true, "transition_levels": [{"charges": "+2/+1", "above_valence_band_eV": 3.27, "below_conduction_band_eV": 1.03}, {"charges": "+1/-1", "above_valence_band_eV": 4.12, "below_conduction_band_eV": 0.17}, {"charges": "-1/-4", "above_valence_band_eV": 4.16, "below_conduction_band_eV": 0.13}]}, "ground_state": {"method": "r²SCAN", "program": "our DFT code", "energy_above_hull_meV_per_atom": 0, "magnetic_order": "none"}, "notes_on_the_results": {"notes": ["VASP then ran HSE06 on seven of the defect's structures and on the perfect cell, with the atoms held. Those are the states that were stable in r²SCAN or might become so, with any other spin that lay lowest in PBEsol but that neither of the two could hold, and the hybrid hasn't tested any other charge. The valence-band top is the perfect cell's highest level, moved by r²SCAN's step from its k-point to the true top, and the gap of 4.3 eV is HSE06's by our DFT code. These values leave out spin–orbit coupling, which narrows the ground state's gap by 0.03 eV.", "As the Fermi level rises through the gap, the defect's charge goes from +2 to +1, then −1, then −4. (+2/+1) lies 3.27 eV above the valence-band top and 1.03 eV below the conduction-band bottom. (+1/−1) lies 4.12 eV above the valence-band top and 0.17 eV below the conduction-band bottom. It takes more than one electron at once, but there the charge 0 lies 0.05 eV higher, so near that a negative U isn't shown. (−1/−4) lies 4.16 eV above the valence-band top and 0.13 eV below the conduction-band bottom. It takes more than one electron at once (negative U), and there the charge −2 lies 0.35 eV higher and −3 lies 0.05 eV higher.", "Counting from the valence-band top, the study from r²SCAN's energies, in the same gap, has (+2/+1) at 3.39 eV; (+1/−4) at 4.08 eV.", "At a charge of +2, it has 8 O at 1.90 to 2.66 Å, where La had 9 O at 2.46 to 2.82 Å (of which 1 O is now 3.16 Å away), and lies 0.5 Å off the site. At a charge of +1, with one unpaired electron and 89% of the atoms' spin on one Ta, it has 8 O at 2.03 to 2.70 Å, where La had 9 O at 2.46 to 2.82 Å (of which 1 O is now 3.45 Å away), and lies 0.6 Å off the site. At a charge of −1, with one unpaired electron and 82% of the atoms' spin on one Ta, it has 5 O at 2.06 to 2.32 Å, where La had 9 O at 2.46 to 2.82 Å (of which 4 O are now 2.93 to 3.49 Å away), and lies 0.9 Å off the site. At a charge of −4, it has 5 O at 2.15 to 2.47 Å, where La had 9 O at 2.46 to 2.82 Å (of which 6 O are now 3.33 to 4.40 Å away), and lies 1.8 Å off the site.", "Where Ta has a partly filled d or f shell, its levels are less sure, since its structures and spins come from semilocal functionals, and a hybrid too can misplace such a shell. That near the conduction-band bottom, and at so high a charge, (−1/−4) may not lie in the gap at all, given the error of the correction for the cell's size.", "Another form of this crystal is 4 meV per atom lower, so this one may be unstable to a distortion that this supercell can't hold."]}, "run_times": {"this_property": ["Our DFT code, r²SCAN single point (52 atoms, 18 k-points): 13 s on 16 vCPUs (AMD EPYC).", "Our DFT code, HSE06 single point (52 atoms, 8 k-points): 3.9 min on 16 vCPUs (AMD EPYC).", "Our DFT code, r²SCAN single point with band energies (52 atoms, 32 k-points, bands at 4 k-points): 14 s on 16 vCPUs (AMD EPYC).", "Our DFT code, r²SCAN DFPT Γ-point phonons, permittivity and Born charges with their ground state (52 atoms, 18 k-points, further k-points of its own for the field's response): 5.3 min on 16 vCPUs (AMD EPYC).", "Our DFT code, r²SCAN DFPT Γ-point phonons with their ground state (52 atoms, 72 k-points): 11 min on 16 vCPUs (AMD EPYC).", "pydefect, finite-size charge corrections, 35 runs: 2 to 5 s each on 4 vCPUs (AMD EPYC), summing to 1.9 min.", "Its runs, timed or not, include those on the perfect crystal, and the semilocal search for the defect's structures."]}}